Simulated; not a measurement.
{"property": "adsorption energy", "adsorbate": "TiCl4", "adsorbate_name": "titanium tetrachloride", "adsorbate_formula": "Cl4Ti", "surface": "bare rutile SnO₂(110)", "series": ["Adsorption of compounds of Ti on bare rutile SnO₂(110), changing the ligands", "Adsorption of the compounds MCl4 on bare rutile SnO₂(110), changing the central atom M", "Adsorption of TiCl4 on bare oxides, changing the oxide", "Adsorption of TiCl4 on the bare (110) faces of rutile oxides, changing the metal", "Adsorption of TiCl4 on rutile SnO₂(110), changing how the surface is ended"], "definition": "The energy of the slab with one adsorbate, less those of the relaxed clean slab and the free adsorbate, so that a negative one means binding. It has no zero-point, thermal or spin–orbit term.", "method": "Plane-wave PAW DFT, with a dipole correction and Gaussian smearing of 0.01 eV, extrapolated to none. r²SCAN+rVV10 relaxed the slabs at a cutoff of 570 eV with the Γ point. rev-vdW-DF2, RPBE-D3, HSE06-D3 and ωB97M-V are self-consistent single points on those structures, at 510 eV (570 for ωB97M-V). D3 is the dftd3 library's, with zero damping for RPBE and Becke–Johnson damping for HSE06. The free adsorbate is in a box, at Γ. The DFT code's cutoffs are the middle of a smooth edge, and its single points have its search for lower electronic states. The slab's runs have no spin, and that with the adsorbate was tested for a magnetic state.", "slab": "The slab was cut from the bulk crystal, with 4 trilayers, of which the lowest 2 are held. Its back is bare and relaxed. Its cell has 96 O and 48 Sn, and one adsorbate on one side, which is 0.78 per nm².", "search": "The learned potential PET-MAD with D3 and another learned potential proposed poses from 208 starts and 48 further moves. DFT took a few steps in 12 trials, and went on to relax 4. The search was for the whole molecule, and didn't look for its reactions, whose products may lie much lower. Starts were put in contact, so a barrier may lie between the gas and a structure here.", "known_errors": "Against 25 measured energies of small molecules on bare MgO, TiO₂ and ZnO, r²SCAN+rVV10 passed our check. It missed them by 0.12 eV on average (20% of their mean), always binding too strongly, and changes between like cases by 0.08 eV (23%). The other methods' errors in the energies were 9% in rev-vdW-DF2, 17% in RPBE-D3, 24% in HSE06-D3 and 19% in ωB97M-V. None of those adsorbates had Cl or Ti, so this case counts as unchecked. In 76 adsorptions of molecules on silicon and, less often, its oxide and nitride, mostly weak ones, the mean differences from our values corrected to CCSD(T) were 8% (0.05 eV) for r²SCAN+rVV10, 10% for rev-vdW-DF2, 12% for ωB97M-V, 15% for RPBE-D3 and 17% for HSE06-D3. In 70 random cases, two searches that were at least as thorough as this one differed by over 0.05 eV in five (by up to 1.2 eV, or about 50%), and in a sixth only one of them found a minimum with the molecule whole. So a lower structure is missed in a few per cent or more. In 25 cases, 1.3 to 2 times the area moved the energy by 0.02 eV on average (1%), and 0.19 at most. In 27 cases on nine crystalline faces, a slab half as thick again moved it by 0.01 eV on average (1%) and 0.08 at most, but on rutile TiO₂(110) the thickness moved it by up to 0.3 eV (12%).", "notes": ["Binding on this face changes with the number of layers. On the bare slab, split water is bound about 0.1 eV (6%) more weakly than with five or six."], "doubts": ["Some of these results are doubtful; see the notes after them."], "adsorption_energy_eV": {"r²SCAN+rVV10": -2.12, "rev-vdW-DF2": -1.63, "RPBE-D3": -1.44, "HSE06-D3": -2.27, "ωB97M-V": -2.23}, "agreement": "The 5 functionals agree on the sign. They span 0.83 eV, or 39% of r²SCAN+rVV10's value.", "lower_product_from_another_start": {"about": "So in r²SCAN+rVV10 the whole adsorbate is at best metastable. The barrier to this wasn't calculated and may be high, and other products may lie lower.", "binding": "It is split into Cl3Ti (bonded to the surface's O and Sn) and Cl (bonded to the surface's Sn). Within the adsorbate 1 Ti–Cl bond opened.", "energy_from_the_same_zero_eV": {"r²SCAN+rVV10": -3.74, "rev-vdW-DF2": -3.04, "RPBE-D3": -2.79, "HSE06-D3": -3.98, "ωB97M-V": -3.98}}, "in_r²SCAN+rVV10": {"geometry": {"about": "A bond here is a distance within 0.4 Å of the sum of two covalent radii, or 0.3 Å with H.", "binding": "Its Ti is bonded to 2 O of the surface; 2 of its Cl are each bonded to 1 Sn of the surface.", "bonds_to_the_surface": {"adsorbate Ti (which had bonds to 4 Cl) to surface O (which had bonds to 2 Sn)": {"ang": [2.04, 2.05], "bond_index_ICOBI": [0.57, 0.56]}, "adsorbate Cl (which had bonds to 1 Ti) to surface Sn (which had bonds to 5 O)": {"ang": [2.47, 2.47], "bond_index_ICOBI": [0.55, 0.55]}}, "height_of_its_lowest_Cl_over_the_outermost_O_ang": 1.04, "its_most_changed_bonds_free_and_adsorbed_ang": {"Ti–Cl": [[2.172, 2.619], [2.172, 2.616], [2.172, 2.235], [2.172, 2.235]]}, "largest_move_in_the_slab_but_for_H_ang": {"Sn": 0.42}, "shortest_distance_to_its_periodic_images_ang": 7.83}, "parts_of_the_energy_eV": {"straining_the_slab": 2.15, "straining_the_adsorbate": 4.36, "joining_the_two_in_those_shapes": -8.63}, "rVV10's_term_within_the_whole_eV": -0.6, "bader_charges_e": {"net_on_the_adsorbate's_atoms": 0.02, "at_its_closest_bonds_before_and_after": {"adsorbate Ti (which had bonds to 4 Cl)": [2.03, 2.15], "surface O (which had bonds to 2 Sn)": [-1.22, -1.26], "adsorbate Cl (which had bonds to 1 Ti)": [-0.51, -0.58], "surface Sn (which had bonds to 5 O)": [2.53, 2.54]}}, "dipole_of_the_free_adsorbate_debye": 0.0, "shift_of_the_vacuum_level_on_adsorption_eV": 0.39, "vibrations": {"about": "Harmonic and unscaled. The slab is fixed but for atoms bonded to the adsorbate (unless 6.5 or more times as heavy as their partner), so some modes are partly the slab's. The zero-point change is with all of it fixed. The adsorbed list has only modes with over 12% of their kinetic energy on the adsorbate, so it may lack the Ti–O stretching against the surface, in which mostly the slab's lighter atom moves. Modes against the surface are rough, and those under 100 cm⁻¹ aren't listed.", "free_per_cm": [505, 502, 502, 384, 133, 133, 133, 113, 113], "adsorbed_per_cm": [424, 399, 366, 344, 309, 293, 288, 279, 246, 220, 215, 200, 193, 174, 161, 156, 137, 128, 100], "change_of_zero_point_energy_on_adsorption_eV": 0.03}, "structure": {"about": "In Å, from the slab's nearest atom, with z along the outward normal.", "cell_ang": [[11.709, 0.0, 0.0], [4.018, 10.997, 0.0], [0.0, 0.0, 34.0]], "adsorbate": ["Ti 1.56 0.11 1.32", "Cl 1.46 -2.50 1.09", "Cl 2.49 1.47 2.83", "Cl -0.04 -0.31 2.83", "Cl 4.04 -0.69 1.09"], "nearest_atoms_of_the_slab": ["O 0.00 0.00 0.00", "O 2.20 1.54 0.00", "Sn 1.62 -2.77 -1.36", "Sn 4.24 -0.94 -1.36", "Sn 1.00 0.91 -1.52", "O 2.19 -0.79 -1.51", "O -0.45 -2.66 -1.36", "O 4.86 1.05 -1.36", "O 0.99 -4.75 -1.23", "O 6.31 -1.02 -1.22", "O 3.66 -2.90 -1.35", "O 3.54 -5.53 0.06", "O 6.18 -3.68 0.06"]}}, "orbital_levels_from_the_vacuum_eV": {"about": "A thin slab's edges differ from a thick crystal's, and may be those of either face. An empty level within 1.2 eV of the vacuum is left out.", "r²SCAN+rVV10": {"clean_slab_over_the_whole_zone": {"highest_filled": -7.83, "lowest_empty": -6.4}, "free_adsorbate": {"highest_filled": -8.6, "lowest_empty": -4.53}, "with_the_adsorbate_on_the_mesh": {"highest_filled": -7.77, "lowest_empty": -6.75, "shares_of_those_on_the_adsorbate": [0.93, 0.01]}}, "HSE06": {"clean_slab_over_the_whole_zone": {"highest_filled": -8.64, "lowest_empty": -6.22}, "free_adsorbate": {"highest_filled": -9.23, "lowest_empty": -4.11}, "with_the_adsorbate_on_the_mesh": {"highest_filled": -8.39, "lowest_empty": -6.58, "shares_of_those_on_the_adsorbate": [0.94, 0.01]}}}, "notes_on_the_results": {"doubts": ["It counts as whole, but has 2 Ti–Cl bonds stretched by over 18%, and so has gone part of the way to a reaction."]}, "runs_below": "They are those on the slab with its adsorbate, and any that ran out of memory. The references' had like inputs, and are left out with their warnings. The first steps were stopped after six on purpose, which the DFT code can call a failure.", "run_times": ["relaxations with a learned potential, and not DFT (149 atoms): 26 s on one shared H100.", "search for poses with the learned potential PET-MAD-S 1.6.0 and D3 (149 atoms): 1,535 s on 16 vCPUs (AMD EPYC).", "r²SCAN+rVV10 first steps from several poses in the DFT code, 4 runs (149 atoms): 178 to 704 s each on 8 vCPUs (AMD EPYC).", "r²SCAN+rVV10 relaxation, 3 runs (149 atoms): 147 to 284 s each on 8 vCPUs (AMD EPYC).", "r²SCAN+rVV10 forces at displaced structures, for vibrations, in the DFT code (149 atoms): 2,159 s on 8 vCPUs (AMD EPYC).", "run in the DFT code that needed more memory, 2 runs: 224 to 273 s each on 8 vCPUs (AMD EPYC).", "r²SCAN+rVV10 single point, 2 runs (149 atoms): 148 to 294 s each on 16 vCPUs (AMD EPYC).", "rev-vdW-DF2 and RPBE single points, 2 runs (149 atoms): 99 to 112 s each on 8 vCPUs (AMD EPYC).", "HSE06 single point, 2 runs (149 atoms): 24 to 26 s each on one H200.", "ωB97M-V single point, 2 runs (149 atoms): 26 to 30 s each on one H200."]}